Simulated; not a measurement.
{"formula": "C10H11NO3S", "space_group": "P-1", "property": "refractive index and optical absorption", "method": {"name": "r²SCAN+rVV10 by independent particles, moved to HSE06's gap, without excitons, local fields, phonons or spin–orbit coupling", "program": "dft", "known_error": "In our tests on three crystals of molecules or rare-gas atoms the refractive index was 6 to 9% too high, partly because their relaxed cells are denser than the measured ones."}, "notes": ["Local fields, which are strong in a molecule or a molecular ion, would lower the index most along its bonds, and can halve the birefringence, though they hardly changed a carbonate's.", "The onsets rest on HSE06's gap, which is too narrow in such crystals, and leave out excitons, which lower a real edge and so take back much of that error, or reverse it. In our two tests, that gap lay 0.3 and 0.4 eV above the measured edge of absorption.", "Coordinates of k are in the reciprocal axes of the conventional cell.", "The remaining notes are on the crystal's structure and ground state.", "In a crystal of molecules, the gap in r²SCAN+rVV10 was typically 35 to 45% narrower than by G₀W₀ in our tests."], "values": {"refractive_index_at_long_wavelengths": 1.75, "electronic_permittivity": 3.06, "refractive_index_at_589_nm": 1.79, "refractive_index_at_589_nm_by_polarisation": {"at 38° from b": 1.58, "at 43° from c": 1.87, "at 25° from a": 1.91}, "birefringence_at_long_wavelengths": 0.288, "birefringence_at_589_nm": 0.33, "abbe_number": 25, "onset_of_direct_absorption_at_1_per_μm_eV": 4.6, "onset_above_band_gap_eV": 0.11, "onset_of_direct_absorption_at_10_per_μm_eV": 4.73, "direct_absorption_at_589_nm_per_μm": 0, "efficiency_of_an_ideal_solar_cell_0.5_μm_thick_by_direct_absorption_percent": 0.0}, "structure": {"cell": {"a": 8.093, "b": 8.515, "c": 8.666, "alpha": 99.41, "beta": 108.05, "gamma": 115.44}, "sites": [["C", "2i", -0.0159, 0.3832, 0.1534], ["C", "2i", 0.0816, 0.8381, 0.1055], ["C", "2i", 0.0946, 0.7868, 0.5185], ["C", "2i", 0.1474, 0.7492, 1.0111], ["C", "2i", 0.1188, 0.2086, 0.9704], ["C", "2i", 0.1853, 0.4284, 0.2314], ["C", "2i", 0.2284, 0.1359, 0.9041], ["C", "2i", 0.2487, 0.9591, 0.6743], ["C", "2i", 0.2475, 0.3383, 0.1361], ["C", "2i", 0.3796, 0.116, 0.6281], ["H", "2i", -0.0003, 0.6746, 0.552], ["H", "2i", -0.0029, 0.8153, 0.4235], ["H", "2i", 0.0725, 0.5489, 0.7784], ["H", "2i", 0.1845, 0.9432, 0.2324], ["H", "2i", 0.1752, 0.741, 0.4604], ["H", "2i", 0.3037, 0.7842, 0.0638], ["H", "2i", 0.2868, 0.5277, 0.3614], ["H", "2i", 0.2863, 0.1392, 0.5236], ["H", "2i", 0.3403, 0.931, 0.7754], ["H", "2i", 0.4761, 0.0802, 0.585], ["H", "2i", 0.4754, 0.2445, 0.7384], ["O", "2i", 0.1318, 0.0171, 0.7467], ["O", "2i", 0.3575, 0.4751, 0.7889], ["O", "2i", 0.4785, 0.7235, 0.6703], ["N", "2i", 0.4149, 0.1947, 0.0065], ["S", "2i", 0.4826, 0.348, 0.1909]], "relaxed_in": "r²SCAN+rVV10", "starting_structure": "a measured one from the Crystallography Open Database"}, "ground_state": {"method": "r²SCAN+rVV10", "program": "dft", "energy_above_hull_meV_per_atom": 227, "magnetic_order": "none"}, "notes_on_the_results": {"notes": ["Every transition is moved up by 0.81 eV, which makes the least direct gap 4.52 eV, as in HSE06. That is also its band gap, to within 0.02 eV.", "The transition across r²SCAN+rVV10's least direct gap, at the zone-boundary point k = (0, 0, 0.5), is forbidden or nearly so: its Kane energy 2|p|²/m is under 0.01 eV. The first transition at that point whose mean Kane energy is 1 eV or more lies 0.24 eV higher.", "Some polarisation reaches 1 per μm at 4.56 eV, and at 4.81 eV all of them do, a spread of 0.25 eV. The first polarisation lies at 27° from b and the last at 37° from c, 71° apart.", "Up to 12 eV, the mean ε₂, smoothed by 0.1 eV, has peaks of 3.7 at 4.8 eV, 4.4 at 5.7 eV, 2.2 at 6.2 eV and 1.5 at 7.6 eV.", "The remaining notes are on the crystal's structure and ground state.", "Its volume ends 7% smaller than in the measured structure from which it began. The calculation leaves out thermal and zero-point expansion."]}, "run_times": {"this_property": ["HSE06 single point with band energies (52 atoms, 18 k-points, bands at 7 k-points): 18 s on 16 vCPUs (AMD EPYC).", "r²SCAN+rVV10 single point with independent-particle optics (52 atoms, 48 k-points, 201 bands, k·p interpolation between the k-points): 71 s on 16 vCPUs (Intel Xeon).", "r²SCAN+rVV10 single point with independent-particle optics (52 atoms, 48 k-points, 1 k-point for the optics, 77 empty bands): 21 s on 16 vCPUs (AMD EPYC).", "Together these used 29 vCPU-minutes."]}}